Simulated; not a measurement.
{"material": "amorphous SiO₂/largely crystalline HfO₂ with an oxide layer of 50% P and 50% Yb, at 3.6×10¹⁴ cations/cm²", "family": "thinner and thicker dipole layers between amorphous silica and largely crystalline hafnia", "design": {"dopant": "P", "codopant": "Yb", "share": 50, "cations": 4}, "added_cations_1e14_per_cm2": {"P": 1.81, "Yb": 1.81}, "method": "Learned potentials made this structure. NEP89 quenched the two films, and PET-MAD relaxed them, and then, with every mass set to 25 u, melted the middle of the stack at 5000 K, held it at 3200 K for 4.5 ps, cooled it to 1400 K in 9 ps and then to 100 K, and relaxed it. r²SCAN in VASP at 420 eV (PAW, Γ point, dipole correction) then relaxed it for up to 12 steps, towards 0.12 eV/Å. Atoms tagged 0 stayed where the potentials put them, and those tagged 2 moved as one body. A threshold shift is the vacuum step of a blank, which is the same stack with a layer of HfO₂, less this stack's. The learned potential is poor for open 4f shells, so it melted Lu in place of Yb, and only the DFT relaxation tells the two apart. There Yb is trivalent, with its 4f electrons held in the core, so their levels are left out of the gap. In trials with P alone, at eight cations a cell, no chain of bonds joined the silica to the hafnia in 3 of 16 cells. The shift of such a cell is that of two separate faces with the oxide between them, and not of a bonded gate stack. Our DFT code has no PAW file of Eu, Gd or Yb with 4f in the core, so VASP calculated these cells. The undoped ones are our DFT code's. The blank's layer has as many cations as this one. What HSE06 adds to the blank is taken from a blank with eight. No cell was tested for whether bonds still join the silica to the hafnia.", "check_against_measurements": "At this dose the method failed its check. With La, Al and Y, mean shifts from the blank were 0.165 V off, where predicting no shift gives 0.166, though the three came out in the measured order. From the stack with no layer, which wasn't the check's zero, they were 0.05 V off. The measured values were interpolated or scaled from other doses, and the other elements and quantities are unchecked at this one. No measured shift was compared for P. No measured shift was compared for Yb.", "limits": "There is no silicon channel, gate metal or fixed charge, and the layer was put at the interface by hand. The potentials have no explicit long-range electrostatics. PET-MAD's energies favour large dipoles more than r²SCAN's do, so it probably exaggerates differences between layers. The slab's free faces can set its gap. The melt's height is fixed by an assumed volume for each oxide, which the added thickness mostly repeats.", "note": "This is one small glass. Its step scatters from glass to glass by 0.6 to 1.2 V, depending on the layer, so only the mean of many is a prediction. A state's shares are of its weight inside VASP's PAW spheres, and another division would give other shares.", "zero_of_the_shifts": "The blank only adds HfO₂ to HfO₂, which should shift nothing, yet its vacuum step lies 0.21 ± 0.05 V from that of the stack with no layer, for an unknown cause. So the zero of these shifts is unsure by about that much, and those from the blank were mostly more negative than the measured ones. This layer's mean shift is negative from the blank and positive from the stack with no layer, so the calculation doesn't show which way it moves a threshold.", "threshold_shift_of_all_cells_V": {"mean": -0.205, "standard_error": 0.078, "cells": 126, "mean_from_the_stack_with_no_layer": 0.014}, "r2SCAN": {"vacuum_step_hafnia_less_silica_eV": -0.509, "slab_gap_eV": 4.475, "highest_filled_state_shares": {"Si": 0.0, "O": 0.91, "Hf": 0.09, "P": 0.0, "Yb": 0.0}, "lowest_empty_state_shares": {"Si": 0.0, "O": 0.14, "Hf": 0.86, "P": 0.0, "Yb": 0.0}, "threshold_shift_V": -0.723, "largest_force_left_eV_per_angstrom": 0.08, "dopants": {"P": {"effective_coordination_number": 3.96, "oxygen_bond_angstrom": 1.539, "share_of_its_oxygens_on_Si": 0.12, "share_of_its_oxygens_on_Hf": 0.62}, "Yb": {"effective_coordination_number": 4.91, "oxygen_bond_angstrom": 2.194, "share_of_its_oxygens_on_Si": 0.44, "share_of_its_oxygens_on_Hf": 0.44}}, "Si_O_Si_bridges": 42, "oxygens_on_one_Si": 11, "O_O_bonds": 0}, "structure_from_the_learned_potentials": {"cell_angstrom": [10.5, 10.5, 28.0], "elements": "Si Si O O Si O Si O Si Si O O O O O O Si O O Si O O Si O O O O O Si O O O O Si O O Si Si O O Si O Si Si O O Si Si O O O O O O Si O O O O O O O Si O O Si O Si Si O O Si O O O Hf Hf O Hf Hf O Hf Hf O O O O O O Hf O O O O O O O O O Hf Hf O O O Hf Hf O O O Hf O O O O Hf O Hf O O Hf Hf O Hf Hf Hf Hf O O O O O Hf O Hf O O O O O Hf O O O Hf P O O O Yb O O P Yb O O O", "tags": "101011110001111000100001101100000001100111100011101010011100011000010001112212221112122122111221222121121112122221211122121121211122221121211122111111111111", "positions_angstrom": [[9.906, 4.889, 10.645], [3.743, 7.962, 6.077], [10.306, 5.903, 9.45], [6.683, 7.696, 7.972], [9.209, 5.633, 13.282], [1.219, 7.914, 9.358], [5.762, 0.903, 15.531], [2.703, 5.614, 9.098], [7.82, 4.75, 7.13], [2.595, 2.684, 7.406], [5.491, 1.182, 6.243], [2.483, 1.314, 12.934], [7.982, 5.903, 16.081], [8.886, 3.231, 16.873], [4.882, 0.497, 10.896], [7.615, 5.301, 8.648], [2.109, 6.927, 8.386], [10.08, 1.79, 8.242], [6.444, 6.81, 10.424], [6.416, 6.373, 8.856], [4.412, 10.348, 8.205], [3.906, 3.559, 7.725], [4.159, 0.345, 6.669], [3.128, 2.703, 15.122], [6.987, 2.006, 15.274], [9.396, 4.462, 6.966], [4.427, 3.179, 12.867], [4.707, 0.912, 14.297], [6.806, 7.455, 6.36], [1.114, 6.364, 7.254], [6.284, 1.548, 8.739], [2.072, 2.208, 8.842], [2.573, 7.153, 5.224], [4.028, 4.717, 8.846], [5.128, 5.672, 8.193], [10.364, 3.487, 10.072], [10.11, 7.513, 9.328], [6.64, 1.864, 7.174], [7.368, 5.939, 6.104], [2.13, 3.531, 11.669], [1.308, 2.165, 12.177], [10.378, 5.335, 12.159], [9.235, 6.991, 15.802], [9.496, 8.738, 6.432], [3.752, 9.564, 5.776], [1.523, 3.654, 6.733], [3.654, 2.04, 13.773], [0.566, 2.159, 9.488], [4.343, 4.283, 10.411], [0.493, 5.216, 5.037], [8.47, 4.308, 13.911], [6.892, 3.44, 6.897], [8.311, 5.074, 10.905], [9.544, 8.254, 7.993], [1.056, 6.641, 5.662], [8.013, 6.691, 12.758], [8.962, 7.738, 10.49], [0.812, 1.313, 10.847], [3.296, 7.754, 7.641], [2.926, 1.389, 6.515], [8.011, 1.134, 6.776], [9.937, 6.496, 14.44], [3.592, 4.184, 11.88], [10.473, 7.84, 5.479], [5.292, 7.533, 5.744], [9.605, 1.288, 6.748], [10.063, 10.273, 6.367], [5.165, 0.603, 9.419], [0.107, 3.94, 6.029], [7.954, 8.522, 5.89], [10.096, 2.412, 5.64], [7.898, 6.646, 11.149], [3.168, 0.341, 16.935], [6.264, 4.164, 17.343], [1.949, 3.996, 21.146], [8.669, 0.494, 22.528], [7.285, 2.268, 17.766], [4.667, 7.5, 20.953], [3.422, 0.497, 22.538], [6.083, 2.246, 21.428], [5.838, 9.455, 19.031], [2.114, 5.732, 17.207], [3.31, 9.184, 15.716], [9.92, 3.999, 20.942], [0.659, 2.06, 19.071], [9.918, 0.497, 20.946], [4.718, 2.25, 22.904], [3.358, 2.326, 18.785], [4.668, 0.5, 20.95], [0.836, 5.747, 21.428], [9.615, 0.234, 14.8], [8.13, 7.836, 18.458], [8.664, 2.3, 19.221], [9.917, 7.498, 20.943], [1.948, 7.498, 21.148], [5.763, 9.769, 15.755], [9.966, 2.249, 22.902], [7.526, 9.248, 22.952], [7.526, 5.742, 22.957], [7.092, 9.095, 17.21], [6.083, 9.247, 21.43], [0.771, 1.613, 15.856], [3.36, 5.908, 18.832], [2.275, 2.247, 22.963], [10.018, 7.35, 18.873], [9.852, 0.53, 18.844], [5.756, 7.469, 17.356], [2.276, 9.247, 22.962], [8.046, 0.324, 17.738], [3.42, 7.497, 22.54], [7.198, 0.496, 21.136], [4.668, 4.004, 20.952], [1.948, 0.497, 21.15], [3.491, 4.21, 17.104], [0.835, 2.246, 21.432], [5.884, 2.359, 19.32], [7.133, 6.028, 17.966], [8.453, 8.39, 15.892], [9.967, 9.243, 22.902], [8.672, 7.493, 22.529], [9.996, 3.829, 18.635], [7.525, 2.244, 22.951], [4.317, 0.493, 18.788], [4.293, 7.73, 18.834], [0.834, 9.246, 21.431], [2.387, 2.45, 16.931], [7.198, 3.997, 21.138], [0.978, 4.009, 17.188], [8.767, 5.435, 18.892], [0.209, 9.2, 19.369], [7.195, 7.494, 21.144], [3.42, 3.996, 22.539], [9.967, 5.744, 22.899], [8.671, 3.994, 22.527], [2.985, 7.783, 17.026], [10.475, 6.882, 16.901], [4.718, 5.747, 22.914], [0.103, 2.548, 13.123], [2.275, 5.747, 22.959], [4.581, 4.047, 18.793], [0.761, 5.744, 19.201], [5.801, 5.718, 19.394], [4.72, 9.249, 22.908], [6.081, 5.744, 21.435], [0.338, 0.105, 15.682], [5.053, 5.566, 14.644], [2.55, 5.751, 15.139], [0.078, 10.145, 17.11], [9.418, 2.419, 14.789], [5.471, 1.346, 17.09], [3.276, 9.357, 19.204], [3.705, 6.168, 14.221], [6.698, 4.39, 15.152], [1.474, 9.723, 15.091], [3.757, 7.712, 14.248], [3.469, 5.627, 12.73]]}, "structure_after_r2SCAN": {"cell_angstrom": [10.5, 10.5, 28.0], "elements": "Si Si O O Si O Si O Si Si O O O O O O Si O O Si O O Si O O O O O Si O O O O Si O O Si Si O O Si O Si Si O O Si Si O O O O O O Si O O O O O O O Si O O Si O Si Si O O Si O O O Hf Hf O Hf Hf O Hf Hf O O O O O O Hf O O O O O O O O O Hf Hf O O O Hf Hf O O O Hf O O O O Hf O Hf O O Hf Hf O Hf Hf Hf Hf O O O O O Hf O Hf O O O O O Hf O O O Hf P O O O Yb O O P Yb O O O", "tags": "101011110001111000100001101100000001100111100011101010011100011000010001112212221112122122111221222121121112122221211122121121211122221121211122111111111111", "positions_angstrom": [[9.949, 4.83, 10.557], [3.743, 7.962, 6.077], [10.29, 5.849, 9.35], [6.683, 7.696, 7.972], [9.412, 5.491, 13.204], [1.205, 7.888, 9.364], [6.092, 0.685, 15.405], [2.711, 5.616, 9.106], [7.82, 4.75, 7.13], [2.595, 2.684, 7.406], [5.491, 1.182, 6.243], [2.739, 1.137, 12.822], [8.334, 5.698, 15.972], [9.246, 3.023, 16.761], [5.07, 0.274, 10.904], [7.615, 5.301, 8.648], [2.109, 6.927, 8.386], [10.08, 1.79, 8.242], [6.482, 6.753, 10.444], [6.416, 6.373, 8.856], [4.412, 10.348, 8.205], [3.906, 3.559, 7.725], [4.159, 0.345, 6.669], [3.452, 2.441, 15.05], [7.344, 1.773, 15.168], [9.396, 4.462, 6.966], [4.654, 2.994, 12.748], [5.059, 0.73, 14.147], [6.806, 7.455, 6.36], [1.114, 6.364, 7.254], [6.284, 1.548, 8.739], [2.072, 2.208, 8.842], [2.573, 7.153, 5.224], [4.028, 4.717, 8.846], [5.128, 5.672, 8.193], [10.408, 3.409, 10.071], [10.104, 7.467, 9.308], [6.64, 1.864, 7.174], [7.368, 5.939, 6.104], [2.329, 3.37, 11.591], [1.54, 2.005, 12.12], [10.518, 5.274, 12.016], [9.576, 6.802, 15.693], [9.496, 8.738, 6.432], [3.752, 9.564, 5.776], [1.523, 3.654, 6.733], [3.942, 1.822, 13.668], [0.589, 2.087, 9.493], [4.455, 4.225, 10.346], [0.493, 5.216, 5.037], [8.748, 4.126, 13.82], [6.892, 3.44, 6.897], [8.361, 4.983, 10.871], [9.544, 8.254, 7.993], [1.056, 6.641, 5.662], [8.15, 6.529, 12.768], [8.98, 7.66, 10.486], [0.902, 1.2, 10.811], [3.296, 7.754, 7.641], [2.926, 1.389, 6.515], [8.011, 1.134, 6.776], [10.228, 6.346, 14.299], [3.782, 4.029, 11.832], [10.473, 7.84, 5.479], [5.292, 7.533, 5.744], [9.605, 1.288, 6.748], [10.063, 10.273, 6.367], [5.235, 0.525, 9.424], [0.107, 3.94, 6.029], [7.954, 8.522, 5.89], [10.096, 2.412, 5.64], [7.939, 6.553, 11.164], [3.543, 0.096, 16.848], [6.645, 3.938, 17.228], [2.376, 3.756, 20.993], [9.095, 0.255, 22.375], [7.668, 2.021, 17.649], [5.094, 7.26, 20.799], [3.849, 0.257, 22.384], [6.51, 2.006, 21.274], [6.236, 9.213, 18.896], [2.505, 5.49, 17.149], [3.668, 8.954, 15.649], [10.346, 3.759, 20.788], [1.07, 1.803, 18.87], [10.345, 0.258, 20.792], [5.145, 2.01, 22.751], [3.778, 2.077, 18.681], [5.094, 0.261, 20.796], [1.262, 5.507, 21.274], [10.011, 0.022, 14.647], [8.526, 7.616, 18.305], [9.076, 2.064, 19.08], [10.344, 7.258, 20.789], [2.375, 7.259, 20.994], [6.072, 9.546, 15.646], [10.393, 2.01, 22.748], [7.953, 9.008, 22.798], [7.952, 5.503, 22.803], [7.449, 8.87, 17.087], [6.51, 9.007, 21.276], [1.115, 1.386, 15.786], [3.79, 5.656, 18.727], [2.702, 2.007, 22.81], [10.41, 7.134, 18.732], [10.249, 0.287, 18.698], [6.159, 7.225, 17.243], [2.703, 9.008, 22.809], [8.416, 0.09, 17.624], [3.847, 7.257, 22.386], [7.624, 0.257, 20.983], [5.095, 3.764, 20.799], [2.374, 0.257, 20.996], [3.85, 3.951, 17.018], [1.262, 2.007, 21.278], [6.306, 2.126, 19.187], [7.546, 5.804, 17.865], [8.786, 8.199, 15.766], [10.394, 9.003, 22.749], [9.098, 7.253, 22.375], [10.372, 3.594, 18.5], [7.951, 2.005, 22.797], [4.711, 0.25, 18.676], [4.702, 7.482, 18.712], [1.261, 9.006, 21.277], [2.727, 2.209, 16.88], [7.625, 3.757, 20.984], [1.35, 3.785, 17.084], [9.194, 5.222, 18.76], [0.621, 8.97, 19.228], [7.621, 7.255, 20.991], [3.847, 3.757, 22.385], [10.393, 5.504, 22.746], [9.098, 3.754, 22.373], [3.372, 7.544, 16.947], [10.826, 6.676, 16.768], [5.144, 5.508, 22.76], [0.386, 2.426, 13.1], [2.701, 5.508, 22.805], [4.988, 3.81, 18.661], [1.185, 5.548, 19.05], [6.215, 5.474, 19.264], [5.146, 9.01, 22.755], [6.507, 5.505, 21.282], [0.709, -0.114, 15.555], [5.352, 5.354, 14.523], [2.875, 5.534, 15.083], [0.411, 9.888, 16.961], [9.695, 2.188, 14.723], [5.844, 1.124, 16.975], [3.701, 9.111, 19.096], [4.002, 5.972, 14.155], [6.996, 4.205, 15.06], [1.86, 9.52, 14.984], [4.071, 7.506, 14.174], [3.701, 5.459, 12.676]]}, "run_times": ["melt and quench of 2 cells with the learned potential PET-MAD, 64 runs (156 atoms): 1,892 to 5,159 s each on 4 vCPUs (AMD EPYC, Intel Xeon).", "r²SCAN relaxation in VASP, 128 runs (156 atoms): 728 to 9,802 s each on 16 vCPUs (AMD EPYC, Intel Xeon).", "HSE06 single point in VASP, 4 runs (156 atoms): 1,035 to 1,265 s each on 16 vCPUs (AMD EPYC, Intel Xeon)."]}